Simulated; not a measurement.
{"formula": "SrCaZn2Ga2", "space_group": "P-3m1", "property": "electric field gradients and quadrupole couplings", "method": {"name": "r²SCAN", "program": "dft", "known_error": "In our tests on 74 crystals, 83 quadrupole couplings of various elements lay typically 10% from the measured ones, and within 25% four times in five, though small ones can be far off."}, "notes": ["The gradients are for atoms at rest. Vzz is the tensor's principal value of largest size. A coupling is the size of eQVzz/h, for the isotope's tabulated quadrupole moment Q (Stone, IAEA, INDC(NDS)-0833, 2021)."], "caution": "Some of these results are doubtful; see the notes after them.", "values": {"sites": {"Sr": {"Vzz_1e21_V_per_m2": -2.09, "asymmetry": 0.0, "isotope": "87Sr", "quadrupole_coupling_size_MHz": 15.4, "highest_NQR_line_MHz": 2.57}, "Ca": {"Vzz_1e21_V_per_m2": 1.29, "asymmetry": 0.0, "isotope": "43Ca", "quadrupole_coupling_size_MHz": 1.27, "highest_NQR_line_MHz": 0.272}, "Zn": {"Vzz_1e21_V_per_m2": 6.73, "asymmetry": 0.0, "isotope": "67Zn", "quadrupole_coupling_size_MHz": 19.9, "highest_NQR_line_MHz": 5.96}, "Ga": {"Vzz_1e21_V_per_m2": 9.48, "asymmetry": 0.0, "Vzz_axis": "along c", "isotope": "69Ga", "quadrupole_coupling_size_MHz": 39.2, "highest_NQR_line_MHz": 19.6}}}, "structure": {"cell": {"a": 4.532, "c": 7.626}, "sites": [["Sr", "1a", 0, 0, 0], ["Ca", "1b", 0, 0, 0.5], ["Zn", "2d", "1/3", "2/3", 0.2943], ["Ga", "2d", "1/3", "2/3", 0.71]], "relaxed_in": "r²SCAN", "starting_structure": "a calculated one from the Alexandria database"}, "ground_state": {"method": "r²SCAN", "program": "dft", "energy_above_hull_meV_per_atom": 0, "magnetic_order": "none"}, "notes_on_the_results": {"notes": ["By Löwdin's projections, Ga's p orbital along the axis of Vzz holds 0.84 electrons, and the two across it 1.05 each on average. These counts move charge from anions to cations, so they compare only between sites with like neighbours, and to about 0.03 electron. In our tests such counts followed large changes of a gradient, but not always those of about 10%.", "At Sr, Ca and Zn, a coarser mesh of k-points may change the gradient by up to a quarter, or by 0.04 × 10²¹ V/m² where it is small."]}, "run_times": {"this_property": ["r²SCAN single point with electric field gradients (6 atoms, 3,564 k-points): 12 s on 16 vCPUs (AMD EPYC).", "r²SCAN single point with electric field gradients (6 atoms, 1,728 k-points): 20 s on 4 vCPUs (AMD EPYC).", "r²SCAN single point (6 atoms, 847 k-points): 18 s on 4 vCPUs (AMD EPYC).", "Together these used 5.7 vCPU-minutes."]}}